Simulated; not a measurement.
{"property": "binding energies and charge levels of a defect pair", "host": "cubic BN", "formula": "BN", "space_group": "F-43m", "defect": "Be on a site of B next to an interstitial H", "symbol": "Be_B–H_i", "method": "The defects' values and the gaps are calculated by DFT, and not measured. The main ones are the hybrid HSE06's, with PBE0's and r²SCAN's beside them where those were obtained. The program is the DFT code, a plane-wave PAW code, at 420 eV, with one mean-value k-point in each supercell. In every functional the cell is held at r²SCAN's lattice, and the host's sites and the distances between them are r²SCAN's. At each charge r²SCAN relaxed many starts in the small cell (sites, bonds made or broken, spins and random moves), and the best of those in the main cell. HSE06 then relaxed the best few at the charges that might be stable, with further starts where a carrier might settle on one atom. PBE0, whose gap is wider, relaxed HSE06's lowest states again. Charged cells have Kumagai and Oba's correction (Phys. Rev. B 89, 195205), by our own code, with the static permittivity. Band edges are the perfect crystal's in the same functional, a hybrid's from a coarse mesh plus r²SCAN's change to a fine one, and they aren't shifted to the measured gap. As a check of the size, r²SCAN's lowest structures were relaxed again in the large cell. There is no spin–orbit coupling, dispersion term or vibrational energy. Each run's spin is collinear and fixed. Open shells with no net spin were tried only on dangling bonds in a covalent crystal, or where some moments had turned over by themselves. Holes on separate anions were mostly tried only with parallel spins, so their net spin is undecided.", "known_error": "Against 60 measured levels of pairs, most of them in Si and none a deep one in an oxide, this method's HSE06 missed by 0.09 eV on average and by at most 0.42, so close levels or spins may be in the wrong order, and 14 of the 60 came out metastable or at or beyond a band's edge. Against 18 measured binding energies HSE06 missed by 0.21 eV on average and by at most 0.74, nearly always binding too strongly. Other functionals' values weren't checked against measurements. Levels in wide-gap oxides and nitrides are probably less sure, since they move with the share of exact exchange. The large cell moved about 95% of r²SCAN's levels and bindings by 0.09 eV or less, though it tends to move a layered host's further. Searching 61 defects again, with three times the random moves, found a lower state in HSE06 for 5 of them, by 0.2 to 0.5 eV, and at 7 of 183 stable charges.", "definitions": "The two parts are nearest neighbours of their kinds of site, and an interstitial lies beside its partner or on an atom beside it. A binding energy is the separate parts' energy less the pair's, so it's positive where they attract. At a fixed charge the parts share it in the cheapest way that their counted states allow, which may leave a hole (h⁺) or an electron (e⁻) to the crystal. At a given Fermi level each has its own stable charge, and electrons come and go at that level. A neutral defect is the lowest of its neutral state and its charged ones with their carriers given to the crystal, at the band's edge or self-trapped. Each charge has the lowest sites, shape and spin that were found for it, so a level may join states on unlike sites. Levels are thermodynamic. Stable charges, structures and unlabelled values are HSE06's. A level at or just beyond an edge is of a localised state, and may lie inside the real gap, above all where HSE06's is too narrow. Another functional's values are for the same charges, from its own valence band, and may lie outside its own gap. They're left out where no such state was obtained in it, or its lowest isn't counted. A state isn't counted if a carrier has over 30% of its weight spread on the far half of the atoms, so shallow, hydrogen-like levels are missing, and such a donor or acceptor shows as charged across the gap. Nor is one in which the host breaks down at an extreme charge, by joining its anions with more holes than the parts bring or by further atoms leaving their sites, though most that have a milder charge's shape do count, as do most pairs with v_O at +2. Such states weren't searched in full. A state's energy is its cell's less the perfect cell's, with its electrons exchanged at the valence band's top and no reservoir for its atoms. Its nearest atoms are in Å from its middle. An atom's moment is the spin in its share of the cell, which can be a neighbour's dangling bond's. A small v is a vacancy.", "notes_with_values_in_HSE06_unless_they_name_another_method": ["Some of these results are doubtful; see the notes after them."], "band_gap_eV": {"HSE06": 5.79, "PBE0": 6.56, "r2SCAN": 5.0}, "binding_energies": {"at_fixed_charge": [{"reaction": "Be_B(-1) + H_i(+1) → Be_B–H_i(0)", "binding_eV": {"HSE06": 1.79, "PBE0": 1.8, "r2SCAN": 1.72, "r2SCAN_in_the_large_cell": 1.72}}, {"reaction": "Be_B(-1) + H_i(-1) → Be_B–H_i(-2)", "binding_eV": {"HSE06": -0.3, "PBE0": -0.3, "r2SCAN": -0.29, "r2SCAN_in_the_large_cell": -0.28}}], "by_fermi_level_in_HSE06": [{"fermi_level": "the valence band's top", "reaction": "Be_B(-1) + H_i(+1) → Be_B–H_i(0)", "binding_eV": {"HSE06": 1.79}}, {"fermi_level": "mid-gap", "reaction": "Be_B(-1) + H_i(+1) → Be_B–H_i(0)", "binding_eV": {"HSE06": 1.79}}, {"fermi_level": "the conduction band's bottom", "reaction": "Be_B(-1) + H_i(-1) → Be_B–H_i(-2)", "binding_eV": {"HSE06": -0.3}}], "between_neutral_defects_in_HSE06": {"binding_eV": {"HSE06": 5.72}, "with_their_carriers_in_the_crystal": ["Be_B(-1)"]}}, "stable_charges_in_HSE06": [0, -2], "charge_transition_levels": [{"transition": "(0/-2)", "above_valence_band_eV": {"HSE06": 4.99, "PBE0": 5.38, "r2SCAN": 4.34, "r2SCAN_in_the_large_cell": 4.35}, "below_conduction_band_in_HSE06_eV": 0.8}], "levels_of_metastable_charges_between": [{"transition": "(0/-1)", "above_valence_band_eV": {"HSE06": 5.58, "r2SCAN": 4.89}, "below_conduction_band_in_HSE06_eV": 0.21}, {"transition": "(-1/-2)", "above_valence_band_eV": {"HSE06": 4.41, "r2SCAN": 3.79}, "below_conduction_band_in_HSE06_eV": 1.39}], "parts_alone": {"Be_B": {"stable_charges_in_HSE06": [-1], "charge_transition_levels": []}, "H_i": {"stable_charges_in_HSE06": [1, 0, -1], "charge_transition_levels": [{"transition": "(+1/0)", "above_valence_band_eV": {"HSE06": 3.92, "PBE0": 4.31, "r2SCAN": 3.25, "r2SCAN_in_the_large_cell": 3.24}, "below_conduction_band_in_HSE06_eV": 1.87}, {"transition": "(0/-1)", "above_valence_band_eV": {"HSE06": 3.96, "PBE0": 4.35, "r2SCAN": 3.43, "r2SCAN_in_the_large_cell": 3.45}, "below_conduction_band_in_HSE06_eV": 1.83}]}}, "states": [{"method": "HSE06", "charge": 0, "stable_for_fermi_levels_eV": [0.0, 4.99], "net_spin_μB": 0, "structure": "One Be lies 0.39 Å from a 4-fold site of B, with 1 H at 1.41 Å and 3 N at 1.56 to 1.63 Å. One H lies between the sites, with 1 N at 1.02 Å. Those two atoms are 1.41 Å apart.", "energy_eV": {"HSE06": 50.178}, "of_which_Kumagai_Oba_correction_eV": 0, "nearest_atoms": ["Be 0.63 0.22 -0.23", "H -0.63 -0.22 0.23", "N -0.70 -0.94 0.94", "N 1.33 -0.93 -1.01", "N 1.32 1.01 0.92", "N -0.60 0.98 -0.99", "B -1.52 0.03 1.83", "B -1.52 -1.83 -0.04"], "next_state_found": {"method": "HSE06", "higher_by_eV": {"HSE06": 0.52}, "net_spin_μB": 0, "structure": "One Be lies on a 4-fold site of B, with 4 N at 1.63 to 1.76 Å. One H lies between the sites, with 1 N at 1.02 Å. Those two atoms are 2.77 Å apart."}}, {"method": "HSE06", "charge": -1, "stable_for_fermi_levels_eV": null, "net_spin_μB": 1, "structure": "One Be lies on a 4-fold site of B, with 1 H at 1.49 Å and 4 N at 1.64 to 1.68 Å. One H lies between the sites, with 1 Be at 1.49 Å, 3 B at 1.61 Å and 6 N at 1.84 to 1.90 Å. Those two atoms are 1.49 Å apart. Its largest moments, in μB, are 0.48 on H.", "energy_eV": {"HSE06": 55.758}, "of_which_Kumagai_Oba_correction_eV": 0.248}, {"method": "HSE06", "charge": -2, "stable_for_fermi_levels_eV": [4.99, 5.79], "net_spin_μB": 0, "structure": "One Be lies on a 4-fold site of B, with 1 H at 1.49 Å, 4 N at 1.67 to 1.69 Å and 1 B at 2.17 Å. One H lies between the sites, with 1 B at 1.16 Å. Those two atoms are 1.49 Å apart. Of the host's other atoms, these have drawn apart: N–B from 1.56 to 2.11 Å.", "energy_eV": {"HSE06": 60.164}, "of_which_Kumagai_Oba_correction_eV": 0.984, "nearest_atoms": ["Be 0.43 -0.43 -0.43", "H -0.43 0.43 0.43", "B 0.22 1.10 1.10", "B -1.38 -0.47 1.37", "B -1.38 1.37 -0.47", "N 1.48 0.49 0.49", "N 1.39 -1.40 -1.40", "N -0.52 0.52 -1.45", "N -0.52 -1.45 0.52", "N -2.32 0.46 0.46", "N -0.49 0.43 2.33", "N -0.49 2.33 0.43"]}], "search": {"charges_tried": [-4, -3, -2, -1, 0, 1, 2], "r2SCAN_relaxations_in_the_small_cell": 332, "r2SCAN_relaxations_in_the_main_cell": 28, "HSE06_relaxations": 8}, "host_crystal": {"lattice": "relaxed in r²SCAN", "primitive_cell_Å": ["1.8048 -1.8048 0.0000", "-1.8048 0.0000 -1.8048", "1.8048 1.8048 0.0000"], "atoms_Å": ["B 0.0000 0.0000 0.0000", "N 0.9024 -0.9024 -0.9024"], "static_permittivity_in_r2SCAN_xx_yy_zz": [6.9, 6.9, 6.9], "supercells": {"small": {"atoms": 96, "nearest_image_Å": 8.8}, "main": {"atoms": 216, "nearest_image_Å": 10.8, "matrix": [[-3, 0, 3], [-3, 0, -3], [-3, -6, -3]], "k_point": [0.23, -0.23, -0.25]}, "large": {"atoms": 512, "nearest_image_Å": 14.4}}}, "notes_on_the_results": {"notes_with_values_in_HSE06_unless_they_name_another_method": ["Be_B(+1) has a state whose carrier is too diffuse for this cell (37% of it is on the far half of the atoms), which isn't counted. As the cell gives it, it would be stable by up to 0.19 eV, so a level near that band may be missing.", "Be_B(0) has a state whose carrier is too diffuse for this cell (32% of it is on the far half of the atoms), which isn't counted. As the cell gives it, it would be stable by up to 0.30 eV, so a level near that band may be missing."]}, "run_times": ["search of many r²SCAN relaxations, four at a time, in the small cell, 11 runs (96 to 97 atoms): 385 to 696 s each on 16 vCPUs (AMD EPYC).", "r²SCAN relaxation, in the main cell, 29 runs: 24 to 127 s each on 8 vCPUs (AMD EPYC).", "HSE06 band edges, in the primitive cell (2 atoms): 5 s on 32 vCPUs (AMD EPYC).", "r²SCAN band edges, in the primitive cell, 2 runs (2 atoms): 6 to 28 s each on 32 vCPUs (AMD EPYC).", "HSE06 relaxation, in the main cell, 9 runs: 4 to 11 s each on one H100.", "r²SCAN relaxation, in the large cell, 3 runs: 4 to 6 s each on one H100.", "PBE0 relaxation, in the main cell, 3 runs: 4 to 5 s each on one H100.", "PBE0 band edges, in the primitive cell (2 atoms): 5 s on 32 vCPUs (AMD EPYC)."]}